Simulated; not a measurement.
{"formula": "Zn3(OH)2F4", "space_group": "Pnnm", "property": "orbital make-up of the electronic states", "method": {"name": "r²SCAN, with Löwdin's projections of the states", "program": "our DFT code", "known_error": "In our tests on 61 crystals, our DFT code and VASP agreed within 0.05 eV on a centre and 1 point on a share nine times in ten, but another choice of orbitals often changes a share by 10 to 60% of itself, and typically moves a centre by 0.1 eV, or by 0.3 for an early metal's d and 0.7 for a metal's p."}, "notes": ["Our DFT code projects the states on free atoms' orbitals, made orthogonal by Löwdin's method, and our own script averages over energy, so counts and shares are approximate.", "A shell's centre is the mean energy of the middle 80% of its filled states, over all its element's atoms, and its marks are the means around their 10% and 90% points. Its count includes its share of the bonds, so a formally empty shell has one too.", "What a shell has below the lowest energy that is counted, as in the 2s bands of N, O and F, is left out, so its count can be short.", "In our tests against measurement (in arXiv:1505.05245 and arXiv:2007.11150), r²SCAN put the d states of Zn and Cd 1.6 to 3.2 eV too high.", "Energies are from the valence-band top, and states are counted down to −12 eV, or −17 for Zn 3d. A shell may have gaps between its marks, so its centre is a mean and needn't be a level. Weight in a distant band can pull a mark far out, and the centre too.", "The shares of the highest filled and the lowest empty state are means over any states that are degenerate with them. Those within 0.3 eV can differ, since a flatter band nearby can outweigh that state.", "The remaining notes are on the crystal's structure and ground state.", "The gap in r²SCAN is typically 20 to 30% too narrow, by our tests."], "caution": "Some of these results are doubtful; see the notes after them.", "values": {"filled_shells": {"Zn 3d": {"electrons_per_atom": 10.0, "centre_eV": -3.53, "lower_mark_eV": -5.1, "upper_mark_eV": -1.5}, "O 2p": {"electrons_per_atom": 5.2, "centre_eV": -3.13, "lower_mark_eV": -6.7, "upper_mark_eV": -0.3}, "H 1s": {"electrons_per_atom": 0.3, "centre_eV": -5.92, "lower_mark_eV": -7.0, "upper_mark_eV": -2.7}, "F 2p": {"electrons_per_atom": 5.8, "centre_eV": -3.36, "lower_mark_eV": -5.3, "upper_mark_eV": -1.4}}, "shares_within_0.3_eV_of_the_valence_band_top_percent": {"O 2p": 48, "Zn 3d": 30, "F 2p": 20, "the rest": 2}, "shares_within_0.3_eV_of_the_conduction_band_bottom_percent": {"H 1s": 9, "F 2p": 1, "O 2p": 1, "the rest": 88}, "shares_of_the_highest_filled_state_percent": {"O 2p": 49, "Zn 3d": 29, "F 2p": 20, "the rest": 1}, "shares_of_the_lowest_empty_state_percent": {"H 1s": 9, "the rest": 90}}, "structure": {"cell": {"a": 4.63, "b": 5.325, "c": 8.856}, "sites": [["Zn", "2a", 0, 0, 0], ["Zn", "4f", 0, 0.5, 0.1777], ["O", "4g", 0.2049, 0.3238, 0], ["H", "4g", 0.4118, 0.2987, 0], ["F", "8h", 0.2376, 0.3246, 0.3363]], "relaxed_in": "r²SCAN", "starting_structure": "a guess, made by putting other elements into another crystal's structure, and relaxing or resizing it with learned potentials"}, "ground_state": {"method": "r²SCAN", "program": "our DFT code", "energy_above_hull_meV_per_atom": 4, "magnetic_order": "none"}, "notes_on_the_results": {"notes": ["The rest of the states lies in shells that aren't named, such as most elements' outer s, or in no orbital, as between the atoms. At the conduction-band bottom it is so large that the named shells are a poor description. Most metals' empty p shells aren't projected on, so their neighbours' counts and shares take in part of that weight.", "The remaining notes are on the crystal's structure and ground state.", "The crystal's relaxation began in space group P2_1/c with 22 atoms in the primitive cell, and ended within 0.03 Å of the higher symmetry of space group Pnnm."]}, "run_times": {"this_property": ["Our DFT code, r²SCAN single point with density of states (22 atoms, 90 k-points, 924-point k-mesh for the density of states): 20 s on 16 vCPUs (AMD EPYC)."]}}